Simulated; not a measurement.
{"formula": "MgInGaTe4", "space_group": "I-4", "property": "second-order optical susceptibility", "method": {"name": "r²SCAN perturbation theory to third order, for the electrons at low frequency with the ions held, on the structure from r²SCAN+rVV10", "program": "The DFT code, with our own scripts for the figures over directions", "known_error": "In our tests on 17 crystals with gaps over 1.5 eV in r²SCAN, a main entry was typically 15% from the one measured with infrared light and at worst 3 times it, in NaNO₂, and small entries were far rougher."}, "notes": ["The response has local fields but no excitons, and keeps r²SCAN's own gap, which is about 1.7 eV on its k-mesh, though a mesh can miss the band edges.", "d is half of χ⁽²⁾, in Voigt's notation with x, y and z along a, b and c. Symmetry, and Kleinman's at low frequency, gives the entries that aren't listed, and all change sign in the inverted crystal.", "A powder's d is Kurtz and Perry's root mean square over orientations, which ignores phase matching. The largest d is a size, without its sign.", "The values leave out spin–orbit coupling.", "The remaining notes are on the crystal's structure and ground state.", "The gap in r²SCAN+rVV10 is typically 20 to 30% too narrow, by our tests.", "With spin–orbit coupling a gap in r²SCAN+rVV10 is usually too narrow, so it needn't be nearer the real one than the gap without."], "values": {"powder_d_pm_per_V": 64.0, "largest_d_with_pump_and_harmonic_polarised_alike_pm_per_V": 87.4, "light_polarised_for_that_d": "at θ = 55° from z and φ = −37° from x", "d_pm_per_V": {"d14": 72.6, "d31": -21.4}, "refractive_indices_for_light_polarised": {"across c": 2.775, "along c": 2.807}, "miller_ratio_pm_per_V": 0.207}, "structure": {"cell": {"a": 6.189, "c": 12.177}, "sites": [["Mg", "2a", 0, 0, 0], ["In", "2c", 0, 0.5, 0.25], ["Ga", "2b", 0, 0, 0.5], ["Te", "8g", 0.2128, 0.2621, 0.6313]], "relaxed_in": "r²SCAN+rVV10", "starting_structure": "a calculated one, made by putting other elements into a structure from the Materials Project or the Crystallography Open Database and relaxing it with the learned potential PET-OMat"}, "ground_state": {"method": "r²SCAN+rVV10", "program": "dft", "energy_above_hull_meV_per_atom": 0, "magnetic_order": "none"}, "notes_on_the_results": {"notes": ["Miller's ratio is the powder's d over the cube of the mean linear susceptibility. The run bounds its own numerical error at 0.01 pm/V in an entry of d."]}, "run_times": {"this_property": ["r²SCAN DFPT Raman tensors and χ⁽²⁾ with their ground state (7 atoms, 4×4×4 k-mesh, 6×6×6 k-mesh for the density and further k-points of its own for the field's response): 4.2 min on 16 vCPUs (AMD EPYC)."]}}